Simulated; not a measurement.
{"material": "Fm-3m Ir(111) on I4/mmm MoSi₂(001)", "family": "joints between two conductors", "design": {"substrate": "MoSi2", "film": "Ir", "fit": 1}, "method": "One abrupt interface between two stoichiometric slabs in vacuum, at 0 K, with the film strained to the substrate. Indices are on the axes of each space group's standard setting. Each crystal was relaxed beforehand in r²SCAN+rVV10 in VASP. The learned potential PET-MAD ranked its faces and endings, and with D3 chose the arrangement, and but for magnetic metals and some other magnets set the film's thinning and inner displacements and each slab's far face, which DFT holds as they are. r²SCAN+rVV10 in our DFT code (PAW, 480 eV, dipole correction) relaxed up to 6 Å on each side of the interface, and the same atoms of each slab alone, for up to three pairs of endings. The values are those of the pair with the highest work of separation less the cost of its two cuts, which is the potential's less what the bare slabs gain in DFT.", "check_against_measurements": {"summary": "The works were compared with published values for 30 pairs. The 6 pairs of solid elements, whose values rest on estimated surface energies, were 0.27 J/m² off (root mean square), but the 24 of a metal on a carbide, nitride or boride, mostly measured as liquid drops and then raised by 28% (the median by which the solid metals' calculated surface energies exceed their liquids' measured surface tensions), were 1.3 J/m² too high on average, and their differences hardly beat predicting none (1.15 against 1.26 J/m²). The work functions of 41 faces, nearly all of elements, were 0.31 eV off, and 0.11 eV too low on average. Works between other compounds, and the distance, are unchecked. About a fifth of the library was added after this comparison: most of its magnets, ordered alloys and semimetals, every crystal of over 24 atoms, and those with Pr, Nd or a noble gas.", "properties": {"work of separation": {"bar": "missed, with an error in a change of 1.18 J/m², against a bar of 0.45 and 1.44 for predicting no change", "least_change_taken_as_resolved": "1.45 J/m²"}, "contact potential": {"bar": "missed, with an error in a change of 0.41 eV, against a bar of 0.30 and 0.82 for predicting no change", "least_change_taken_as_resolved": "0.45 eV"}}}, "warnings": ["Nothing tests how far the two crystals would react in time, or whether this interface could be grown. Other faces, endings or oxygen contents can give very different values."], "substrate": {"formula": "MoSi2", "space_group": "I4/mmm", "lattice_lengths_A": [3.198, 3.198, 7.817], "face": "(001)", "cells_in_the_ending": 1, "outer_planes_before_relaxing": "Si, Mo at 1.3 Å, Si at 2.6 Å", "on_the_relaxed_bare_face": "each element's outermost atom lies at a depth of 0.0 Å for Si and 1.2 Å for Mo", "bare_work_function_eV": 4.6}, "film": {"formula": "Ir", "space_group": "Fm-3m", "lattice_lengths_A": [3.833, 3.833, 3.833], "face": "(111)", "cells_in_the_ending": 1, "outer_planes_before_relaxing": "Ir, Ir at 2.2 Å", "note": "The lattice lengths are the unstrained crystal's, and the bare levels the strained film's.", "bare_work_function_eV": 5.64}, "fit": "5 cells of Ir(111) on 3 of MoSi₂(001), with [1-21] along [110], in 30.7 Å² and 57 atoms; the film is strained by +0.1% and −3.6% in the plane and +1.0% along its normal", "values": {"work_of_separation_J_per_m2": 4.84, "shortest_distance_across_A": 2.34, "contact_potential_eV": 1.04}, "standard_errors": {}, "definitions": {"work_of_separation_J_per_m2": "The energy to part the interface into two relaxed slabs, with the film still strained.", "shortest_distance_across_A": "The shortest distance between an atom of the substrate and one of the film.", "contact_potential_eV": "The film's work function less the substrate's, on the bare faces that join."}, "search": ["the learned potential PET-MAD, with D3's dispersion, relaxed 32 placings, and has a work of separation of 4.76 J/m² for this one", "MoSi₂ ends, before relaxing and in one cell of its face, in Si, Mo at 1.3 Å, Si at 2.6 Å"], "other_endings": [], "bonding": "shortest distance across 2.34 Å (Ir–Si, the film's atom first); contacts within 1.17 times their covalent radii and 0.7 Å of both atoms' shortest: Ir–Si 22.8 per nm² at 2.34–2.46 Å", "structure": {"cell_A": [[3.198, 3.198, 0.0], [-6.396, 3.198, 0.0], [0.0, 0.0, 38.4]], "symbols": "Si Mo Si Si Mo Si Si Mo Si Si Mo Si Si Mo Si Si Mo Si Si Mo Si Si Mo Si Si Mo Si Ir Ir Ir Ir Ir Ir Ir Ir Ir Ir Ir Ir Ir Ir Ir Ir Ir Ir Ir Ir Ir Ir Ir Ir Ir Ir Ir Ir Ir Ir", "substrate_atoms": 27, "positions_from_the_learned_potential_A": [[-1.6, 4.79, 7.58], [-3.2, 3.2, 8.82], [-1.6, 4.8, 10.08], [-3.2, 3.2, 11.38], [-1.6, 4.8, 12.66], [-3.2, 3.2, 13.94], [-1.59, 4.81, 15.23], [-3.2, 3.21, 16.49], [-1.52, 4.76, 17.72], [-4.79, 4.79, 7.58], [-3.2, 6.39, 8.82], [-4.8, 4.8, 10.08], [-0.0, 0.0, 11.38], [1.6, 1.6, 12.66], [3.2, 3.2, 13.95], [-4.8, 4.78, 15.24], [-3.2, 6.38, 16.52], [1.51, 1.58, 17.75], [-1.6, 1.6, 7.58], [-0.0, 3.2, 8.82], [-1.6, 1.6, 10.08], [-0.0, 3.2, 11.38], [-1.6, 1.6, 12.66], [0.0, 3.2, 13.94], [-1.59, 1.6, 15.23], [0.02, 3.2, 16.49], [-1.6, 1.65, 17.71], [-1.57, 4.31, 30.82], [-0.09, 3.87, 28.63], [-1.17, 2.79, 26.41], [-1.6, 4.27, 24.17], [-0.1, 3.83, 21.95], [-1.24, 2.75, 19.74], [2.91, 3.03, 30.82], [-2.01, 5.79, 28.63], [-3.09, 4.71, 26.41], [2.88, 2.99, 24.15], [-2.04, 5.74, 21.97], [-3.16, 4.63, 19.39], [-4.12, 3.67, 30.82], [-2.65, 3.23, 28.63], [-3.73, 2.15, 26.41], [-4.16, 3.64, 24.16], [-2.67, 3.21, 21.96], [-3.78, 2.1, 19.78], [-2.21, 1.75, 30.82], [-0.73, 1.31, 28.63], [1.39, 3.43, 26.41], [-2.24, 1.71, 24.17], [-0.77, 1.27, 21.96], [1.29, 3.35, 19.47], [0.35, 2.39, 30.82], [1.83, 1.95, 28.63], [0.75, 0.87, 26.41], [0.32, 2.35, 24.16], [1.81, 1.91, 21.9], [0.66, 0.78, 19.77]], "relaxed_positions_A": [[-1.6, 4.79, 7.58], [-3.2, 3.2, 8.82], [-1.6, 4.8, 10.08], [-3.2, 3.2, 11.38], [-1.6, 4.8, 12.66], [-3.19, 3.2, 13.96], [-1.59, 4.81, 15.26], [-3.19, 3.22, 16.54], [-1.55, 4.8, 17.76], [-4.79, 4.79, 7.58], [-3.2, 6.39, 8.82], [-4.8, 4.8, 10.08], [-0.0, 0.0, 11.38], [1.6, 1.6, 12.66], [3.2, 3.2, 13.96], [-4.8, 4.79, 15.28], [-3.2, 6.39, 16.55], [1.52, 1.57, 17.8], [-1.6, 1.6, 7.58], [-0.0, 3.2, 8.82], [-1.6, 1.6, 10.08], [-0.0, 3.2, 11.38], [-1.6, 1.6, 12.66], [0.0, 3.2, 13.96], [-1.59, 1.62, 15.26], [0.02, 3.21, 16.54], [-1.59, 1.64, 17.76], [-1.59, 4.25, 30.89], [-0.11, 3.81, 28.7], [-1.2, 2.73, 26.49], [-1.62, 4.22, 24.26], [-0.14, 3.78, 22.04], [-1.25, 2.67, 19.83], [2.89, 2.97, 30.89], [-2.03, 5.73, 28.7], [-3.12, 4.65, 26.49], [2.85, 2.94, 24.24], [-2.08, 5.69, 22.05], [-3.17, 4.55, 19.47], [-4.15, 3.61, 30.89], [-2.67, 3.17, 28.7], [-3.76, 2.09, 26.49], [-4.19, 3.58, 24.24], [-2.71, 3.15, 22.03], [-3.82, 2.03, 19.87], [-2.23, 1.69, 30.89], [-0.75, 1.25, 28.7], [1.36, 3.37, 26.49], [-2.27, 1.66, 24.26], [-0.8, 1.21, 22.04], [1.26, 3.3, 19.52], [0.33, 2.33, 30.89], [1.8, 1.89, 28.7], [0.72, 0.81, 26.49], [0.29, 2.3, 24.25], [1.78, 1.86, 21.99], [0.64, 0.73, 19.84]], "largest_force_eV_per_A": 0.075}, "run_times": ["structure search with the learned potential PET-MAD and D3 (57 atoms): 57 s on 16 vCPUs (AMD EPYC).", "r²SCAN+rVV10 relaxation of a slab in our DFT code, 3 runs (27 to 57 atoms): 34 to 111 s each on 16 vCPUs (AMD EPYC).", "r²SCAN+rVV10 single point of a slab in our DFT code, 3 runs (27 to 57 atoms): 46 to 221 s each on 16 vCPUs (AMD EPYC, Intel Xeon)."]}